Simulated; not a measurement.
{"formula": "BaGa2SiS6", "space_group": "P1", "property": "elastic stiffness", "method": {"name": "r²SCAN, from the stresses under strains of about 1% with the atoms relaxed, at 0 K", "program": "dft", "known_error": "In our tests of r²SCAN on semiconductors and insulators without moments, the bulk modulus was typically 6% from the measured one (167 crystals), and the shear modulus 4%, mostly too high (57)."}, "notes": ["The constants are the independent ones, in Voigt's notation, with x along a and y in the plane of a and b.", "The first three moduli are a polycrystal's, as Hill's means of Reuss's and Voigt's bounds, and they give the sound speeds and the Debye temperature. The hydrostatic bulk modulus is a single crystal's, in the limit of zero pressure. The minimum conductivity is Cahill's estimate of what vibrations alone would carry in the same solid fully disordered, at high temperature, and isn't the crystal's.", "An elastically stable crystal can still have unstable vibrations.", "The remaining notes are on the crystal's structure and ground state.", "The gap in r²SCAN is typically 20 to 30% too narrow, by our tests."], "values": {"bulk_modulus_GPa": 36.7, "shear_modulus_GPa": 19.9, "young_modulus_GPa": 50.6, "poisson_ratio": 0.27, "elastically_stable": true, "elastic_constants_GPa": {"C11": 75.2, "C12": 21.5, "C13": 11.1, "C22": 73.5, "C23": 21.5, "C33": 77.1, "C44": 23.4, "C55": 11.5, "C66": 20.6, "C14": 4.8, "C15": 0.1, "C16": 3.8, "C24": 2.2, "C25": 1.9, "C26": -7.5, "C34": -2.7, "C35": 6.6, "C36": 2.3, "C45": 3.7, "C46": 0.8, "C56": 4.5}, "density_g_per_cm3": 3.55, "hydrostatic_bulk_modulus_GPa": 36.2, "bulk_modulus_bounds_GPa": [36.2, 37.1], "shear_modulus_bounds_GPa": [17.3, 22.5], "universal_anisotropy_index": 1.5, "bulk_over_shear_modulus": 1.84, "young_moduli_along_x_y_z_GPa": [65.4, 58.4, 65.7], "linear_compressibilities_along_x_y_z_per_TPa": [9.38, 8.38, 9.87], "longitudinal_sound_speed_km_per_s": 4.22, "transverse_sound_speed_km_per_s": 2.37, "mean_sound_speed_km_per_s": 2.64, "debye_temperature_K": 275, "minimum_lattice_thermal_conductivity_W_per_m_K": 0.61}, "measured": ["Measured on BaGa2SiS6 (trigonal, R3): density 3.622 g/cm³ (calculated from lattice parameters, X-ray)."], "structure": {"cell": {"a": 6.167, "b": 6.251, "c": 6.412, "alpha": 99.25, "beta": 104.03, "gamma": 98.06}, "sites": [["Ba", "1a", 0, 0, 0], ["Ga", "1a", 0.5269, 0.3882, 0.8246], ["Ga", "1a", 0.7881, 0.527, 0.418], ["Si", "1a", 0.3709, 0.8157, 0.5566], ["S", "1a", 0.1132, 0.5954, 0.2998], ["S", "1a", 0.2443, 0.1177, 0.5805], ["S", "1a", 0.4237, 0.7284, 0.8695], ["S", "1a", 0.5669, 0.2587, 0.1388], ["S", "1a", 0.6794, 0.8636, 0.4655], ["S", "1a", 0.8668, 0.4395, 0.7527]], "relaxed_in": "r²SCAN", "starting_structure": "a calculated one from the Materials Project"}, "ground_state": {"method": "r²SCAN", "program": "dft", "energy_above_hull_meV_per_atom": 0, "magnetic_order": "none"}, "run_times": {"this_property": ["r²SCAN relaxation in a fixed cell for the elastic constants, 13 runs (10 atoms, 96 k-points): from 14 s (2 steps) to 29 s (5 steps) on 16 vCPUs (AMD EPYC), summing to 5.0 min."]}}